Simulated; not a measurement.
{"material": "amorphous Lu₁O₁.₂₉N₀.₁₄ on 4H-SiC", "family": "amorphous insulators on GaN and silicon carbide", "design": {"channel": "4H-SiC", "host": "Lu", "guest": null, "share": 0.5, "nitrogen": 0.1}, "what": "one periodic stack of amorphous Lu₁O₁.₂₉N₀.₁₄ and 4H-SiC(0001), with two interfaces", "formula": "Lu39C120H24N7O60Si120", "method": "Quenched from the melt with the learned potential PET-MAD, and partly relaxed in r²SCAN with the channel's inner planes held. The barriers use this stack's line-up, HSE06 edges for the channel, and dielectric-dependent PBE0 edges for the vibrating glass. The channel is two mirrored halves, whose backs are capped with hydrogen and face each other across a gap.", "check_against_measurements": {"summary": "Barriers for holes were compared with 18 photoemission values from three groups, mostly of simple oxides on GaN. A change of insulator within one group's values was 0.63 eV off, against 1.03 eV for predicting no change, but among the metal oxides alone it was hardly better than predicting no change. Barriers for electrons failed the same check (1.6 eV off, no better than no change), and oxynitrides, the interface's own dipole and the other properties are unchecked.", "properties": {"barrier for holes": {"bar": "missed, with an error in a change of 0.63 eV, where 0.5 was allowed and predicting no change gives 1.03", "least_change_taken_as_resolved": "0.65 eV"}}, "failed": {"barrier for electrons": "an error in a change of 1.63 eV, against a bar of 0.50 and 1.60 for predicting no change"}}, "known_limit": "Against 12 measured cases on GaN and SiC, ten of this method's conduction edges were within about 0.8 eV, as often high as low. MgO's was about 3 eV too low, and that of an oxide of Al and Ti 1.5 eV too high. So a change in the barrier for electrons between insulators was no better than predicting none.", "caveats": ["By our own rule, a cell is partly crystallised if its cations' strongest Bragg peak is over half a perfect crystal's. Glassy ones have 0.15 to 0.4 of it, and some lie between.", "The hybrid's gaps of these glasses can miss those of real films by about 2 eV either way. Silica's is 9.9 eV against a measured 8.9 (Afanas'ev and Stesmans, 2000), and MgO's barriers on GaN are 2.3 eV for holes and 0.1 for electrons, against a measured 1.2 and 2.8 (Supardan and colleagues, 2019)."], "quench_ps": 13.8, "partly_crystallised": false, "strongest_bragg_peak_of_the_cations": 0.335, "barriers_ev": {"electrons": -0.017, "holes": 1.05}, "r2scan_gap_at_one_k_point_ev": 1.526, "largest_force_left_ev_angstrom": 0.391, "structure_from_learned_potential": {"lattice_angstrom": [[9.228, 5.328, 0.0], [-9.228, 5.328, 0.0], [0.0, 0.0, 47.042]], "sites_fractional": [["Si", 0.0077, 0.5029, 0.5824], ["Si", 0.1622, 0.8306, 0.5822], ["Si", 0.9992, 0.9982, 0.5836], ["Si", 0.1582, 0.3276, 0.5833], ["Si", 0.3365, 0.669, 0.5824], ["Si", 0.3364, 0.1724, 0.5829], ["Si", 0.4931, 0.4995, 0.5825], ["Si", 0.6691, 0.8313, 0.5839], ["Si", 0.4927, 0.9955, 0.5816], ["Si", 0.6691, 0.3303, 0.5825], ["Si", 0.8261, 0.6548, 0.5859], ["Si", 0.8236, 0.1633, 0.5821], ["C", 0.1702, 0.669, 0.5687], ["C", 0.3281, 0.0004, 0.5691], ["C", 0.1649, 0.165, 0.5699], ["C", 0.3259, 0.4963, 0.5695], ["C", 0.5033, 0.8328, 0.5692], ["C", 0.5034, 0.3365, 0.5697], ["C", 0.6644, 0.6635, 0.5702], ["C", 0.8334, 0.9996, 0.5702], ["C", 0.6604, 0.1629, 0.5683], ["C", 0.836, 0.4972, 0.5698], ["C", 0.9929, 0.8283, 0.5706], ["C", 0.995, 0.33, 0.5696], ["Si", 0.1674, 0.6672, 0.5288], ["Si", 0.3321, 0.0002, 0.5291], ["Si", 0.1661, 0.1661, 0.5293], ["Si", 0.3318, 0.4992, 0.5292], ["Si", 0.5009, 0.8331, 0.5291], ["Si", 0.5009, 0.3341, 0.5292], ["Si", 0.6665, 0.6662, 0.5297], ["Si", 0.8333, 0.9996, 0.5294], ["Si", 0.6656, 0.1663, 0.5286], ["Si", 0.8338, 0.4999, 0.5295], ["Si", 0.9981, 0.8323, 0.5297], ["Si", 0.9991, 0.3328, 0.5292], ["C", 0.1667, 0.5, 0.5158], ["C", 0.3333, 0.8333, 0.5158], ["C", 0.1667, 1.0, 0.5158], ["C", 0.3333, 0.3333, 0.5158], ["C", 0.5, 0.6667, 0.5158], ["C", 0.5, 0.1667, 0.5158], ["C", 0.6667, 0.5, 0.5158], ["C", 0.8333, 0.8333, 0.5158], ["C", 0.6667, 1.0, 0.5158], ["C", 0.8333, 0.3333, 0.5158], ["C", 0.0, 0.6667, 0.5158], ["C", 0.0, 0.1667, 0.5158], ["Si", 0.1667, 0.5, 0.4755], ["Si", 0.3333, 0.8333, 0.4755], ["Si", 0.1667, 1.0, 0.4755], ["Si", 0.3333, 0.3333, 0.4755], ["Si", 0.5, 0.6667, 0.4755], ["Si", 0.5, 0.1667, 0.4755], ["Si", 0.6667, 0.5, 0.4755], ["Si", 0.8333, 0.8333, 0.4755], ["Si", 0.6667, 1.0, 0.4755], ["Si", 0.8333, 0.3333, 0.4755], ["Si", 0.0, 0.6667, 0.4755], ["Si", 0.0, 0.1667, 0.4755], ["C", 0.1667, 0.6667, 0.4621], ["C", 0.3333, 0.0, 0.4621], ["C", 0.1667, 0.1667, 0.4621], ["C", 0.3333, 0.5, 0.4621], ["C", 0.5, 0.8333, 0.4621], ["C", 0.5, 0.3333, 0.4621], ["C", 0.6667, 0.6667, 0.4621], ["C", 0.8333, 0.0, 0.4621], ["C", 0.6667, 0.1667, 0.4621], ["C", 0.8333, 0.5, 0.4621], ["C", 0.0, 0.8333, 0.4621], ["C", 0.0, 0.3333, 0.4621], ["Si", 0.1667, 0.6667, 0.422], ["Si", 0.3333, 0.0, 0.422], ["Si", 0.1667, 0.1667, 0.422], ["Si", 0.3333, 0.5, 0.422], ["Si", 0.5, 0.8333, 0.422], ["Si", 0.5, 0.3333, 0.422], ["Si", 0.6667, 0.6667, 0.422], ["Si", 0.8333, 0.0, 0.422], ["Si", 0.6667, 0.1667, 0.422], ["Si", 0.8333, 0.5, 0.422], ["Si", 0.0, 0.8333, 0.422], ["Si", 0.0, 0.3333, 0.422], ["C", 1.0, 0.5, 0.4087], ["C", 0.1667, 0.8333, 0.4087], ["C", 0.0, 0.0, 0.4087], ["C", 0.1667, 0.3333, 0.4087], ["C", 0.3333, 0.6667, 0.4087], ["C", 0.3333, 0.1667, 0.4087], ["C", 0.5, 0.5, 0.4087], ["C", 0.6667, 0.8333, 0.4087], ["C", 0.5, 1.0, 0.4087], ["C", 0.6667, 0.3333, 0.4087], ["C", 0.8333, 0.6667, 0.4087], ["C", 0.8333, 0.1667, 0.4087], ["Si", 1.0, 0.5, 0.3685], ["Si", 0.1667, 0.8333, 0.3685], ["Si", 0.0, 0.0, 0.3685], ["Si", 0.1667, 0.3333, 0.3685], ["Si", 0.3333, 0.6667, 0.3685], ["Si", 0.3333, 0.1667, 0.3685], ["Si", 0.5, 0.5, 0.3685], ["Si", 0.6667, 0.8333, 0.3685], ["Si", 0.5, 1.0, 0.3685], ["Si", 0.6667, 0.3333, 0.3685], ["Si", 0.8333, 0.6667, 0.3685], ["Si", 0.8333, 0.1667, 0.3685], ["C", 0.1667, 0.6667, 0.355], ["C", 0.3333, 0.0, 0.355], ["C", 0.1667, 0.1667, 0.355], ["C", 0.3333, 0.5, 0.355], ["C", 0.5, 0.8333, 0.355], ["C", 0.5, 0.3333, 0.355], ["C", 0.6667, 0.6667, 0.355], ["C", 0.8333, 0.0, 0.355], ["C", 0.6667, 0.1667, 0.355], ["C", 0.8333, 0.5, 0.355], ["C", 0.0, 0.8333, 0.355], ["C", 0.0, 0.3333, 0.355], ["H", 0.1667, 0.6667, 0.3323], ["H", 0.3333, 0.0, 0.3323], ["H", 0.1667, 0.1667, 0.3323], ["H", 0.3333, 0.5, 0.3323], ["H", 0.5, 0.8333, 0.3323], ["H", 0.5, 0.3333, 0.3323], ["H", 0.6667, 0.6667, 0.3323], ["H", 0.8333, 0.0, 0.3323], ["H", 0.6667, 0.1667, 0.3323], ["H", 0.8333, 0.5, 0.3323], ["H", 0.0, 0.8333, 0.3323], ["H", 0.0, 0.3333, 0.3323], ["Si", 0.0001, 0.4998, 0.0005], ["Si", 0.1647, 0.8292, 0.9986], ["Si", 0.9968, 0.9982, 0.9985], ["Si", 0.1681, 0.3369, 0.9994], ["Si", 0.3334, 0.6659, 0.999], ["Si", 0.3326, 0.166, 0.0074], ["Si", 0.4994, 0.5015, 0.9999], ["Si", 0.6685, 0.8333, 0.9979], ["Si", 0.5019, 0.9961, 0.9997], ["Si", 0.662, 0.3259, 0.0007], ["Si", 0.8263, 0.6594, 0.9996], ["Si", 0.8315, 0.1647, 0.0014], ["C", 0.1673, 0.6669, 0.0134], ["C", 0.3327, 0.9976, 0.0124], ["C", 0.165, 0.1661, 0.0126], ["C", 0.3334, 0.5002, 0.0134], ["C", 0.5007, 0.8311, 0.0129], ["C", 0.4992, 0.3338, 0.014], ["C", 0.6652, 0.6662, 0.0132], ["C", 0.8332, 0.9985, 0.0134], ["C", 0.6638, 0.1629, 0.0143], ["C", 0.8297, 0.495, 0.0134], ["C", 0.9977, 0.8302, 0.0118], ["C", 0.0004, 0.3327, 0.0136], ["Si", 0.1667, 0.6666, 0.0533], ["Si", 0.3331, 0.9986, 0.0539], ["Si", 0.1656, 0.1667, 0.0539], ["Si", 0.3334, 0.5008, 0.0533], ["Si", 0.5007, 0.8328, 0.0531], ["Si", 0.5004, 0.3343, 0.0545], ["Si", 0.6665, 0.6674, 0.0532], ["Si", 0.8328, 0.9989, 0.0533], ["Si", 0.6665, 0.1658, 0.0539], ["Si", 0.8329, 0.4992, 0.0535], ["Si", 0.9989, 0.8322, 0.0527], ["Si", 0.0004, 0.3337, 0.0535], ["C", 0.1667, 0.5, 0.0668], ["C", 0.3333, 0.8333, 0.0668], ["C", 0.1667, 1.0, 0.0668], ["C", 0.3333, 0.3333, 0.0668], ["C", 0.5, 0.6667, 0.0668], ["C", 0.5, 0.1667, 0.0668], ["C", 0.6667, 0.5, 0.0668], ["C", 0.8333, 0.8333, 0.0668], ["C", 0.6667, 1.0, 0.0668], ["C", 0.8333, 0.3333, 0.0668], ["C", 0.0, 0.6667, 0.0668], ["C", 0.0, 0.1667, 0.0668], ["Si", 0.1667, 0.5, 0.107], ["Si", 0.3333, 0.8333, 0.107], ["Si", 0.1667, 1.0, 0.107], ["Si", 0.3333, 0.3333, 0.107], ["Si", 0.5, 0.6667, 0.107], ["Si", 0.5, 0.1667, 0.107], ["Si", 0.6667, 0.5, 0.107], ["Si", 0.8333, 0.8333, 0.107], ["Si", 0.6667, 1.0, 0.107], ["Si", 0.8333, 0.3333, 0.107], ["Si", 0.0, 0.6667, 0.107], ["Si", 0.0, 0.1667, 0.107], ["C", 0.1667, 0.6667, 0.1205], ["C", 0.3333, 0.0, 0.1205], ["C", 0.1667, 0.1667, 0.1205], ["C", 0.3333, 0.5, 0.1205], ["C", 0.5, 0.8333, 0.1205], ["C", 0.5, 0.3333, 0.1205], ["C", 0.6667, 0.6667, 0.1205], ["C", 0.8333, 0.0, 0.1205], ["C", 0.6667, 0.1667, 0.1205], ["C", 0.8333, 0.5, 0.1205], ["C", 0.0, 0.8333, 0.1205], ["C", 0.0, 0.3333, 0.1205], ["Si", 0.1667, 0.6667, 0.1606], ["Si", 0.3333, 0.0, 0.1606], ["Si", 0.1667, 0.1667, 0.1606], ["Si", 0.3333, 0.5, 0.1606], ["Si", 0.5, 0.8333, 0.1606], ["Si", 0.5, 0.3333, 0.1606], ["Si", 0.6667, 0.6667, 0.1606], ["Si", 0.8333, 0.0, 0.1606], ["Si", 0.6667, 0.1667, 0.1606], ["Si", 0.8333, 0.5, 0.1606], ["Si", 0.0, 0.8333, 0.1606], ["Si", 0.0, 0.3333, 0.1606], ["C", 1.0, 0.5, 0.1738], ["C", 0.1667, 0.8333, 0.1738], ["C", 0.0, 0.0, 0.1738], ["C", 0.1667, 0.3333, 0.1738], ["C", 0.3333, 0.6667, 0.1738], ["C", 0.3333, 0.1667, 0.1738], ["C", 0.5, 0.5, 0.1738], ["C", 0.6667, 0.8333, 0.1738], ["C", 0.5, 1.0, 0.1738], ["C", 0.6667, 0.3333, 0.1738], ["C", 0.8333, 0.6667, 0.1738], ["C", 0.8333, 0.1667, 0.1738], ["Si", 1.0, 0.5, 0.2141], ["Si", 0.1667, 0.8333, 0.2141], ["Si", 0.0, 0.0, 0.2141], ["Si", 0.1667, 0.3333, 0.2141], ["Si", 0.3333, 0.6667, 0.2141], ["Si", 0.3333, 0.1667, 0.2141], ["Si", 0.5, 0.5, 0.2141], ["Si", 0.6667, 0.8333, 0.2141], ["Si", 0.5, 1.0, 0.2141], ["Si", 0.6667, 0.3333, 0.2141], ["Si", 0.8333, 0.6667, 0.2141], ["Si", 0.8333, 0.1667, 0.2141], ["C", 0.1667, 0.6667, 0.2275], ["C", 0.3333, 0.0, 0.2275], ["C", 0.1667, 0.1667, 0.2275], ["C", 0.3333, 0.5, 0.2275], ["C", 0.5, 0.8333, 0.2275], ["C", 0.5, 0.3333, 0.2275], ["C", 0.6667, 0.6667, 0.2275], ["C", 0.8333, 0.0, 0.2275], ["C", 0.6667, 0.1667, 0.2275], ["C", 0.8333, 0.5, 0.2275], ["C", 0.0, 0.8333, 0.2275], ["C", 0.0, 0.3333, 0.2275], ["H", 0.1667, 0.6667, 0.2502], ["H", 0.3333, 0.0, 0.2502], ["H", 0.1667, 0.1667, 0.2502], ["H", 0.3333, 0.5, 0.2502], ["H", 0.5, 0.8333, 0.2502], ["H", 0.5, 0.3333, 0.2502], ["H", 0.6667, 0.6667, 0.2502], ["H", 0.8333, 0.0, 0.2502], ["H", 0.6667, 0.1667, 0.2502], ["H", 0.8333, 0.5, 0.2502], ["H", 0.0, 0.8333, 0.2502], ["H", 0.0, 0.3333, 0.2502], ["O", 0.154, 0.8234, 0.617], ["O", 0.3989, 0.694, 0.9075], ["N", 0.1554, 0.7, 0.8456], ["Lu", 0.9411, 0.1664, 0.6474], ["O", 0.049, 0.5777, 0.6778], ["O", 0.2349, 0.1079, 0.7354], ["Lu", 0.3531, 0.8347, 0.9324], ["O", 0.3175, 0.688, 0.7809], ["O", 0.8251, 0.1207, 0.9125], ["Lu", 0.9899, 0.3312, 0.9395], ["Lu", 0.6393, 0.4465, 0.8301], ["Lu", 0.4415, 0.2605, 0.7654], ["O", 0.6399, 0.3622, 0.7898], ["O", 0.1715, 0.8242, 0.9639], ["Lu", 0.1074, 0.9077, 0.7593], ["O", 0.7762, 0.5388, 0.678], ["O", 0.0324, 0.8759, 0.6756], ["O", 0.8229, 0.1676, 0.9672], ["O", 0.8862, 0.4734, 0.7291], ["Lu", 0.6754, 0.3486, 0.7068], ["O", 0.5188, 0.5434, 0.6704], ["O", 0.7991, 0.1577, 0.6167], ["O", 0.9189, 0.7973, 0.9126], ["O", 0.0332, 0.4009, 0.8593], ["O", 0.5842, 0.9328, 0.6708], ["Lu", 0.3328, 0.7322, 0.7366], ["Lu", 0.9696, 0.6948, 0.7039], ["O", 0.4499, 0.3729, 0.9122], ["Lu", 0.2325, 0.4596, 0.7787], ["O", 0.437, 0.278, 0.8465], ["O", 0.9621, 0.1867, 0.7299], ["N", 0.5375, 0.7517, 0.7235], ["O", 0.136, 0.3096, 0.6185], ["O", 0.684, 0.8289, 0.6192], ["Lu", 0.7947, 0.5431, 0.7635], ["N", 0.0106, 0.6961, 0.7912], ["Lu", 0.3583, 0.0585, 0.7021], ["Lu", 0.893, 0.7891, 0.8117], ["Lu", 0.0441, 0.7968, 0.8737], ["Lu", 0.9793, 0.4919, 0.8247], ["O", 0.3359, 0.6658, 0.9644], ["O", 0.1508, 0.7278, 0.9065], ["O", 0.039, 0.5176, 0.617], ["O", 0.4746, 0.9859, 0.6155], ["O", 0.4998, 0.9907, 0.9653], ["N", 0.5656, 0.4356, 0.735], ["Lu", 0.6459, 0.4567, 0.936], ["Lu", 0.6863, 0.9954, 0.7111], ["O", 0.2934, 0.0214, 0.794], ["O", 0.5374, 0.245, 0.6711], ["Lu", 0.2366, 0.1396, 0.822], ["O", 0.177, 0.0248, 0.8635], ["O", 0.6322, 0.3042, 0.9666], ["O", 0.7331, 0.975, 0.7621], ["Lu", 0.2057, 0.5937, 0.8807], ["Lu", 0.2876, 0.3832, 0.6519], ["Lu", 0.6005, 0.4427, 0.6434], ["Lu", 0.0261, 0.3957, 0.7064], ["O", 0.3125, 0.3204, 0.7907], ["O", 0.4707, 0.4974, 0.6173], ["O", 0.2353, 0.4986, 0.7337], ["Lu", 0.6029, 0.1125, 0.6476], ["O", 0.5024, 0.495, 0.9656], ["Lu", 0.8458, 0.9342, 0.9327], ["O", 0.8103, 0.6367, 0.9651], ["Lu", 0.9886, 0.671, 0.9381], ["O", 0.6813, 0.8384, 0.9635], ["O", 0.8609, 0.9941, 0.6778], ["O", 0.0178, 0.017, 0.7968], ["N", 0.8066, 0.3895, 0.9174], ["O", 0.3458, 0.1944, 0.6175], ["Lu", 0.8786, 0.4664, 0.6467], ["O", 0.5654, 0.1131, 0.7214], ["N", 0.8095, 0.6269, 0.6222], ["O", 0.2054, 0.8318, 0.7275], ["Lu", 0.9323, 0.1378, 0.7735], ["O", 0.2555, 0.1694, 0.676], ["Lu", 0.837, 0.2885, 0.8791], ["Lu", 0.5116, 0.7301, 0.6506], ["O", 0.1565, 0.4224, 0.9107], ["O", 0.0199, 0.3544, 0.7929], ["Lu", 0.4463, 0.5269, 0.712], ["O", 0.3506, 0.6799, 0.6172], ["Lu", 0.2135, 0.0119, 0.6429], ["Lu", 0.3778, 0.1803, 0.8869], ["O", 0.0027, 0.5052, 0.9659], ["O", 0.3163, 0.9207, 0.6672], ["Lu", 0.8568, 0.8195, 0.6467], ["O", 0.8294, 0.2727, 0.6733], ["O", 0.0998, 0.287, 0.679], ["O", 0.7719, 0.3698, 0.8448], ["O", 0.677, 0.3212, 0.618], ["Lu", 0.6569, 0.1552, 0.936], ["Lu", 0.6922, 0.7674, 0.7555], ["Lu", 0.0628, 0.0873, 0.7023], ["O", 0.8451, 0.6763, 0.8491], ["Lu", 0.2358, 0.7994, 0.8064], ["O", 0.0016, 0.0001, 0.6201], ["Lu", 0.2139, 0.7052, 0.6477], ["Lu", 0.3526, 0.5055, 0.9334], ["N", 0.8913, 0.7805, 0.7403], ["O", 0.9994, 0.0087, 0.9643], ["O", 0.171, 0.345, 0.9651], ["O", 0.464, 0.0622, 0.9093], ["O", 0.3047, 0.5834, 0.6708], ["O", 0.6966, 0.648, 0.7933]]}, "structure_after_r2scan": {"lattice_angstrom": [[9.228, 5.328, 0.0], [-9.228, 5.328, 0.0], [0.0, 0.0, 47.042]], "sites_fractional": [["Si", 0.0049, 0.4979, 0.5828], ["Si", 0.1619, 0.8339, 0.5822], ["Si", 0.9965, 0.997, 0.5832], ["Si", 0.1591, 0.3252, 0.5836], ["Si", 0.3329, 0.6651, 0.5824], ["Si", 0.3432, 0.1668, 0.5819], ["Si", 0.4913, 0.4955, 0.5815], ["Si", 0.6703, 0.8315, 0.5823], ["Si", 0.4936, 0.988, 0.582], ["Si", 0.6702, 0.3361, 0.5826], ["Si", 0.83, 0.6606, 0.5846], ["Si", 0.825, 0.1629, 0.5829], ["C", 0.1675, 0.668, 0.5696], ["C", 0.3319, 0.9958, 0.5686], ["C", 0.1688, 0.1633, 0.5707], ["C", 0.3251, 0.4949, 0.5692], ["C", 0.5013, 0.8279, 0.5689], ["C", 0.5035, 0.3356, 0.5687], ["C", 0.6636, 0.6619, 0.5697], ["C", 0.833, 0.0002, 0.5693], ["C", 0.6593, 0.1627, 0.5697], ["C", 0.8373, 0.4989, 0.5697], ["C", 0.9943, 0.8301, 0.5696], ["C", 0.996, 0.3279, 0.5695], ["Si", 0.1668, 0.667, 0.5293], ["Si", 0.333, 0.9992, 0.5289], ["Si", 0.1669, 0.1659, 0.5297], ["Si", 0.3313, 0.4991, 0.5291], ["Si", 0.5003, 0.8321, 0.5289], ["Si", 0.5011, 0.3339, 0.5288], ["Si", 0.6664, 0.6658, 0.5294], ["Si", 0.8335, 0.0001, 0.5292], ["Si", 0.665, 0.1661, 0.5293], ["Si", 0.8342, 0.5, 0.5294], ["Si", 0.9984, 0.8325, 0.5294], ["Si", 0.9992, 0.3323, 0.5293], ["C", 0.1667, 0.5, 0.5158], ["C", 0.3333, 0.8333, 0.5158], ["C", 0.1667, 1.0, 0.5158], ["C", 0.3333, 0.3333, 0.5158], ["C", 0.5, 0.6667, 0.5158], ["C", 0.5, 0.1667, 0.5158], ["C", 0.6667, 0.5, 0.5158], ["C", 0.8333, 0.8333, 0.5158], ["C", 0.6667, 1.0, 0.5158], ["C", 0.8333, 0.3333, 0.5158], ["C", 0.0, 0.6667, 0.5158], ["C", 0.0, 0.1667, 0.5158], ["Si", 0.1667, 0.5, 0.4755], ["Si", 0.3333, 0.8333, 0.4755], ["Si", 0.1667, 1.0, 0.4755], ["Si", 0.3333, 0.3333, 0.4755], ["Si", 0.5, 0.6667, 0.4755], ["Si", 0.5, 0.1667, 0.4755], ["Si", 0.6667, 0.5, 0.4755], ["Si", 0.8333, 0.8333, 0.4755], ["Si", 0.6667, 1.0, 0.4755], ["Si", 0.8333, 0.3333, 0.4755], ["Si", 0.0, 0.6667, 0.4755], ["Si", 0.0, 0.1667, 0.4755], ["C", 0.1667, 0.6667, 0.4621], ["C", 0.3333, 0.0, 0.4621], ["C", 0.1667, 0.1667, 0.4621], ["C", 0.3333, 0.5, 0.4621], ["C", 0.5, 0.8333, 0.4621], ["C", 0.5, 0.3333, 0.4621], ["C", 0.6667, 0.6667, 0.4621], ["C", 0.8333, 0.0, 0.4621], ["C", 0.6667, 0.1667, 0.4621], ["C", 0.8333, 0.5, 0.4621], ["C", 0.0, 0.8333, 0.4621], ["C", 0.0, 0.3333, 0.4621], ["Si", 0.1667, 0.6667, 0.422], ["Si", 0.3333, 0.0, 0.422], ["Si", 0.1667, 0.1667, 0.422], ["Si", 0.3333, 0.5, 0.422], ["Si", 0.5, 0.8333, 0.422], ["Si", 0.5, 0.3333, 0.422], ["Si", 0.6667, 0.6667, 0.422], ["Si", 0.8333, 0.0, 0.422], ["Si", 0.6667, 0.1667, 0.422], ["Si", 0.8333, 0.5, 0.422], ["Si", 0.0, 0.8333, 0.422], ["Si", 0.0, 0.3333, 0.422], ["C", 1.0, 0.5, 0.4087], ["C", 0.1667, 0.8333, 0.4087], ["C", 0.0, 0.0, 0.4087], ["C", 0.1667, 0.3333, 0.4087], ["C", 0.3333, 0.6667, 0.4087], ["C", 0.3333, 0.1667, 0.4087], ["C", 0.5, 0.5, 0.4087], ["C", 0.6667, 0.8333, 0.4087], ["C", 0.5, 1.0, 0.4087], ["C", 0.6667, 0.3333, 0.4087], ["C", 0.8333, 0.6667, 0.4087], ["C", 0.8333, 0.1667, 0.4087], ["Si", 1.0, 0.5, 0.3685], ["Si", 0.1667, 0.8333, 0.3685], ["Si", 0.0, 0.0, 0.3685], ["Si", 0.1667, 0.3333, 0.3685], ["Si", 0.3333, 0.6667, 0.3685], ["Si", 0.3333, 0.1667, 0.3685], ["Si", 0.5, 0.5, 0.3685], ["Si", 0.6667, 0.8333, 0.3685], ["Si", 0.5, 1.0, 0.3685], ["Si", 0.6667, 0.3333, 0.3685], ["Si", 0.8333, 0.6667, 0.3685], ["Si", 0.8333, 0.1667, 0.3685], ["C", 0.1667, 0.6667, 0.355], ["C", 0.3333, 0.0, 0.355], ["C", 0.1667, 0.1667, 0.355], ["C", 0.3333, 0.5, 0.355], ["C", 0.5, 0.8333, 0.355], ["C", 0.5, 0.3333, 0.355], ["C", 0.6667, 0.6667, 0.355], ["C", 0.8333, 0.0, 0.355], ["C", 0.6667, 0.1667, 0.355], ["C", 0.8333, 0.5, 0.355], ["C", 0.0, 0.8333, 0.355], ["C", 0.0, 0.3333, 0.355], ["H", 0.1667, 0.6667, 0.3323], ["H", 0.3333, 0.0, 0.3323], ["H", 0.1667, 0.1667, 0.3323], ["H", 0.3333, 0.5, 0.3323], ["H", 0.5, 0.8333, 0.3323], ["H", 0.5, 0.3333, 0.3323], ["H", 0.6667, 0.6667, 0.3323], ["H", 0.8333, 0.0, 0.3323], ["H", 0.6667, 0.1667, 0.3323], ["H", 0.8333, 0.5, 0.3323], ["H", 0.0, 0.8333, 0.3323], ["H", 0.0, 0.3333, 0.3323], ["Si", 0.0008, 0.5016, 0.0004], ["Si", 0.1648, 0.83, 0.9983], ["Si", 0.9985, 0.0001, 0.9984], ["Si", 0.1698, 0.3382, 0.9993], ["Si", 0.3339, 0.668, 0.999], ["Si", 0.3332, 0.1669, 0.0071], ["Si", 0.4997, 0.5032, 0.0001], ["Si", 0.6694, 0.8344, 0.9978], ["Si", 0.5036, 0.9992, 0.9995], ["Si", 0.663, 0.3282, 0.0006], ["Si", 0.828, 0.6621, 0.9993], ["Si", 0.8317, 0.1655, 0.0008], ["C", 0.1677, 0.668, 0.0134], ["C", 0.3331, 0.9984, 0.0122], ["C", 0.166, 0.1675, 0.0126], ["C", 0.334, 0.5019, 0.0133], ["C", 0.5017, 0.8332, 0.0126], ["C", 0.4996, 0.3348, 0.0139], ["C", 0.6664, 0.6675, 0.0131], ["C", 0.834, 0.9999, 0.0131], ["C", 0.6652, 0.1652, 0.014], ["C", 0.8306, 0.4972, 0.0132], ["C", 0.9987, 0.832, 0.0116], ["C", 0.0009, 0.3336, 0.0132], ["Si", 0.1667, 0.6668, 0.0532], ["Si", 0.3331, 0.9988, 0.0538], ["Si", 0.1657, 0.1668, 0.0539], ["Si", 0.3334, 0.5011, 0.0533], ["Si", 0.501, 0.8332, 0.0528], ["Si", 0.5004, 0.3343, 0.0544], ["Si", 0.6666, 0.6676, 0.0531], ["Si", 0.8329, 0.999, 0.0531], ["Si", 0.6667, 0.1661, 0.0537], ["Si", 0.833, 0.4993, 0.0533], ["Si", 0.999, 0.8323, 0.0526], ["Si", 0.0004, 0.3338, 0.0533], ["C", 0.1667, 0.5, 0.0668], ["C", 0.3333, 0.8333, 0.0668], ["C", 0.1667, 1.0, 0.0668], ["C", 0.3333, 0.3333, 0.0668], ["C", 0.5, 0.6667, 0.0668], ["C", 0.5, 0.1667, 0.0668], ["C", 0.6667, 0.5, 0.0668], ["C", 0.8333, 0.8333, 0.0668], ["C", 0.6667, 1.0, 0.0668], ["C", 0.8333, 0.3333, 0.0668], ["C", 0.0, 0.6667, 0.0668], ["C", 0.0, 0.1667, 0.0668], ["Si", 0.1667, 0.5, 0.107], ["Si", 0.3333, 0.8333, 0.107], ["Si", 0.1667, 1.0, 0.107], ["Si", 0.3333, 0.3333, 0.107], ["Si", 0.5, 0.6667, 0.107], ["Si", 0.5, 0.1667, 0.107], ["Si", 0.6667, 0.5, 0.107], ["Si", 0.8333, 0.8333, 0.107], ["Si", 0.6667, 1.0, 0.107], ["Si", 0.8333, 0.3333, 0.107], ["Si", 0.0, 0.6667, 0.107], ["Si", 0.0, 0.1667, 0.107], ["C", 0.1667, 0.6667, 0.1205], ["C", 0.3333, 0.0, 0.1205], ["C", 0.1667, 0.1667, 0.1205], ["C", 0.3333, 0.5, 0.1205], ["C", 0.5, 0.8333, 0.1205], ["C", 0.5, 0.3333, 0.1205], ["C", 0.6667, 0.6667, 0.1205], ["C", 0.8333, 0.0, 0.1205], ["C", 0.6667, 0.1667, 0.1205], ["C", 0.8333, 0.5, 0.1205], ["C", 0.0, 0.8333, 0.1205], ["C", 0.0, 0.3333, 0.1205], ["Si", 0.1667, 0.6667, 0.1606], ["Si", 0.3333, 0.0, 0.1606], ["Si", 0.1667, 0.1667, 0.1606], ["Si", 0.3333, 0.5, 0.1606], ["Si", 0.5, 0.8333, 0.1606], ["Si", 0.5, 0.3333, 0.1606], ["Si", 0.6667, 0.6667, 0.1606], ["Si", 0.8333, 0.0, 0.1606], ["Si", 0.6667, 0.1667, 0.1606], ["Si", 0.8333, 0.5, 0.1606], ["Si", 0.0, 0.8333, 0.1606], ["Si", 0.0, 0.3333, 0.1606], ["C", 1.0, 0.5, 0.1738], ["C", 0.1667, 0.8333, 0.1738], ["C", 0.0, 0.0, 0.1738], ["C", 0.1667, 0.3333, 0.1738], ["C", 0.3333, 0.6667, 0.1738], ["C", 0.3333, 0.1667, 0.1738], ["C", 0.5, 0.5, 0.1738], ["C", 0.6667, 0.8333, 0.1738], ["C", 0.5, 1.0, 0.1738], ["C", 0.6667, 0.3333, 0.1738], ["C", 0.8333, 0.6667, 0.1738], ["C", 0.8333, 0.1667, 0.1738], ["Si", 1.0, 0.5, 0.2141], ["Si", 0.1667, 0.8333, 0.2141], ["Si", 0.0, 0.0, 0.2141], ["Si", 0.1667, 0.3333, 0.2141], ["Si", 0.3333, 0.6667, 0.2141], ["Si", 0.3333, 0.1667, 0.2141], ["Si", 0.5, 0.5, 0.2141], ["Si", 0.6667, 0.8333, 0.2141], ["Si", 0.5, 1.0, 0.2141], ["Si", 0.6667, 0.3333, 0.2141], ["Si", 0.8333, 0.6667, 0.2141], ["Si", 0.8333, 0.1667, 0.2141], ["C", 0.1667, 0.6667, 0.2275], ["C", 0.3333, 0.0, 0.2275], ["C", 0.1667, 0.1667, 0.2275], ["C", 0.3333, 0.5, 0.2275], ["C", 0.5, 0.8333, 0.2275], ["C", 0.5, 0.3333, 0.2275], ["C", 0.6667, 0.6667, 0.2275], ["C", 0.8333, 0.0, 0.2275], ["C", 0.6667, 0.1667, 0.2275], ["C", 0.8333, 0.5, 0.2275], ["C", 0.0, 0.8333, 0.2275], ["C", 0.0, 0.3333, 0.2275], ["H", 0.1667, 0.6667, 0.2502], ["H", 0.3333, 0.0, 0.2502], ["H", 0.1667, 0.1667, 0.2502], ["H", 0.3333, 0.5, 0.2502], ["H", 0.5, 0.8333, 0.2502], ["H", 0.5, 0.3333, 0.2502], ["H", 0.6667, 0.6667, 0.2502], ["H", 0.8333, 0.0, 0.2502], ["H", 0.6667, 0.1667, 0.2502], ["H", 0.8333, 0.5, 0.2502], ["H", 0.0, 0.8333, 0.2502], ["H", 0.0, 0.3333, 0.2502], ["O", 0.1587, 0.8463, 0.617], ["O", 0.4124, 0.7098, 0.9084], ["N", 0.1829, 0.7403, 0.8459], ["Lu", 0.9422, 0.2331, 0.6516], ["O", 0.0798, 0.6451, 0.6766], ["O", 0.2699, 0.177, 0.7357], ["Lu", 0.3555, 0.8439, 0.9339], ["O", 0.3549, 0.7549, 0.7809], ["O", 0.8348, 0.1394, 0.9112], ["Lu", 0.9966, 0.3367, 0.9405], ["Lu", 0.6681, 0.476, 0.8328], ["Lu", 0.4785, 0.3335, 0.7628], ["O", 0.6744, 0.4366, 0.7897], ["O", 0.1712, 0.8243, 0.9635], ["Lu", 0.1407, 0.9737, 0.7595], ["O", 0.8023, 0.6084, 0.6781], ["O", 0.0324, 0.9184, 0.6738], ["O", 0.8234, 0.1677, 0.9663], ["O", 0.9195, 0.5469, 0.7296], ["Lu", 0.7081, 0.4171, 0.7076], ["O", 0.5816, 0.6536, 0.6642], ["O", 0.8028, 0.1597, 0.6171], ["O", 0.9249, 0.8077, 0.9118], ["O", 0.0583, 0.4406, 0.8573], ["O", 0.6191, 0.0327, 0.6701], ["Lu", 0.3748, 0.8137, 0.737], ["Lu", 0.0016, 0.7635, 0.7044], ["O", 0.4513, 0.3863, 0.912], ["Lu", 0.2717, 0.5271, 0.7757], ["O", 0.4605, 0.3108, 0.8477], ["O", 0.044, 0.2898, 0.7345], ["N", 0.5796, 0.8404, 0.722], ["O", 0.1453, 0.3154, 0.6189], ["O", 0.6865, 0.8367, 0.6172], ["Lu", 0.8305, 0.6216, 0.7637], ["N", 0.0442, 0.7646, 0.7908], ["Lu", 0.3811, 0.1265, 0.7015], ["Lu", 0.927, 0.8479, 0.8141], ["Lu", 0.0662, 0.8232, 0.874], ["Lu", 0.0013, 0.5424, 0.825], ["O", 0.3367, 0.6701, 0.9644], ["O", 0.1597, 0.7423, 0.9061], ["O", 0.0269, 0.4995, 0.6176], ["O", 0.4808, 0.9584, 0.6168], ["O", 0.5054, 0.0005, 0.9649], ["N", 0.5955, 0.5138, 0.7337], ["Lu", 0.6464, 0.4658, 0.9367], ["Lu", 0.7157, 0.081, 0.7109], ["O", 0.3229, 0.0739, 0.7942], ["O", 0.5582, 0.3069, 0.673], ["Lu", 0.2658, 0.1929, 0.8206], ["O", 0.1899, 0.0515, 0.8614], ["O", 0.6351, 0.3098, 0.9661], ["O", 0.7814, 0.0673, 0.7584], ["Lu", 0.2289, 0.6223, 0.8796], ["Lu", 0.3017, 0.4842, 0.6457], ["Lu", 0.6124, 0.4863, 0.6447], ["Lu", 0.0664, 0.4746, 0.7079], ["O", 0.3395, 0.3775, 0.7901], ["O", 0.4616, 0.4799, 0.6161], ["O", 0.2832, 0.586, 0.7315], ["Lu", 0.5545, 0.1482, 0.6426], ["O", 0.5012, 0.4984, 0.9657], ["Lu", 0.8492, 0.9403, 0.9331], ["O", 0.8149, 0.6434, 0.9645], ["Lu", 0.9862, 0.6649, 0.9364], ["O", 0.6835, 0.8395, 0.9633], ["O", 0.8895, 0.0787, 0.6842], ["O", 0.0488, 0.0769, 0.7974], ["N", 0.8148, 0.4115, 0.917], ["O", 0.3761, 0.1705, 0.616], ["Lu", 0.9017, 0.5241, 0.6478], ["O", 0.5828, 0.1918, 0.725], ["N", 0.8204, 0.6478, 0.621], ["O", 0.2352, 0.8988, 0.7256], ["Lu", 0.9766, 0.2133, 0.7754], ["O", 0.2682, 0.2146, 0.6751], ["Lu", 0.8672, 0.3209, 0.8795], ["Lu", 0.5468, 0.8354, 0.6485], ["O", 0.1561, 0.4414, 0.9103], ["O", 0.0624, 0.4322, 0.7925], ["Lu", 0.4937, 0.6229, 0.7072], ["O", 0.3384, 0.6676, 0.618], ["Lu", 0.1919, 0.0546, 0.6426], ["Lu", 0.3882, 0.1978, 0.8867], ["O", 0.0042, 0.5079, 0.9659], ["O", 0.3379, 0.9909, 0.6645], ["Lu", 0.8397, 0.8182, 0.648], ["O", 0.8597, 0.3475, 0.679], ["O", 0.1358, 0.3706, 0.6777], ["O", 0.7889, 0.383, 0.844], ["O", 0.6802, 0.3485, 0.6182], ["Lu", 0.6621, 0.1669, 0.935], ["Lu", 0.7373, 0.8545, 0.7544], ["Lu", 0.0994, 0.1707, 0.704], ["O", 0.8731, 0.69, 0.8467], ["Lu", 0.2649, 0.8538, 0.8074], ["O", 0.9918, 0.995, 0.6185], ["Lu", 0.2468, 0.7748, 0.6488], ["Lu", 0.3539, 0.5151, 0.9337], ["N", 0.9288, 0.8531, 0.7395], ["O", 0.0043, 0.0136, 0.9641], ["O", 0.1753, 0.3479, 0.9647], ["O", 0.466, 0.0738, 0.9094], ["O", 0.3568, 0.6801, 0.6729], ["O", 0.7408, 0.7389, 0.7917]]}, "definitions": "The barrier for holes is the channel's valence edge less the insulator's, and that for electrons is the insulator's conduction edge less the channel's. By our own rule, the glass's valence edge passes over one filled level for every 20 anions, which in oxides usually puts it 0.2 to 0.7 eV under the highest, and with nitrogen can put it further. Its conduction edge passes over up to as many empty levels that are spread over fewer than ten atoms.", "run_times": ["r²SCAN and HSE06 on the channel's crystal (8 atoms): 8 s on 16 vCPUs (Intel Xeon).", "melt, quench and vibrations of the glass with PET-MAD, 6 runs (102 atoms): 1,807 to 3,813 s each on 4 vCPUs (AMD EPYC).", "r²SCAN relaxation of the glass in the DFT code, 6 runs (102 atoms): 217 to 695 s each on 16 vCPUs (AMD EPYC).", "levels of the glass in the DFT code, once with HSE06 and twice with dielectric-dependent PBE0, 6 runs (102 atoms): 584 to 1,230 s each on 16 vCPUs (AMD EPYC, Intel Xeon).", "melt and quench of the insulator on the channel with PET-MAD, 10 runs (274 atoms): 590 to 1,756 s each on 16 vCPUs (AMD EPYC, Intel Xeon).", "r²SCAN relaxation of the stack in the DFT code, 10 runs (370 atoms): 278 to 887 s each on 16 vCPUs (AMD EPYC, Intel Xeon)."]}